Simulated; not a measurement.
{"formula": "CsCdF3", "space_group": "Pm-3m", "property": "effective masses", "method": {"name": "r²SCAN without spin–orbit coupling or phonons, as the bare bands' conductivity masses, averaged over each edge's carriers at 300 K", "program": "The DFT code and BoltzTraP2 26.3.1", "known_error": "In our tests against HSE06 with spin–orbit coupling, r²SCAN's mean masses were 8% off for the electrons of 12 semiconductors and 13% off for the holes of nine, which were mostly too light."}, "notes": ["The distance to the next band is the least at one k-point, among the states within 0.1 eV of the edge.", "The remaining notes are on the crystal's structure and ground state.", "The gap of a halide in r²SCAN is typically 25 to 35% too narrow, by our tests."], "structure": {"cell": {"a": 4.476}, "sites": [["Cs", "1a", 0, 0, 0], ["Cd", "1b", 0.5, 0.5, 0.5], ["F", "3c", 0, 0.5, 0.5]], "relaxed_in": "r²SCAN", "starting_structure": "a calculated one from the Materials Project"}, "values": {"electron_mass_mₑ": 0.43, "electron_density_of_states_mass_mₑ": 0.43, "effective_density_of_conduction_states_at_300_K_per_cm3": 7e+18, "conduction_bottom_at": "Γ", "distance_to_the_next_conduction_band_eV": 3.87, "hole_mass_mₑ": 1.1, "hole_density_of_states_mass_mₑ": 7.0, "effective_density_of_valence_states_at_300_K_per_cm3": 4.7e+20, "valence_top_at": "R", "distance_to_the_next_valence_band_eV": 0.0}, "ground_state": {"method": "r²SCAN", "program": "dft", "energy_above_hull_meV_per_atom": 0, "magnetic_order": "none"}, "notes_on_the_results": {"notes": ["Two bands meet at the valence top."]}, "run_times": {"this_property": ["r²SCAN single point with band energies, 7 runs (5 atoms, 5×5×5 k-mesh): from 4 s (bands at 1 k-point) to 12 s (bands at 320 k-points) on 4 vCPUs, summing to 51 s.", "BoltzTraP2, band interpolation and Boltzmann transport (5 atoms, 3 bands, 376 irreducible k-points): 24 s on 4 vCPUs (AMD EPYC).", "Together these used 5.0 vCPU-minutes."]}}